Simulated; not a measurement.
{"property": "how strain changes a point defect's energies", "host": "L1₂ Al3Sc", "formula": "Al3Sc", "defect": "Ag on a site of Al", "symbol": "Ag_Al", "method": "Plane-wave PAW DFT, in a supercell of 108 sites with 6×6×6 k-points, Methfessel–Paxton smearing of 0.2 eV and the defect's own symmetry, at 0 K and without vibrations, dispersion or spin–orbit coupling. It started on that site and was rattled and relaxed, and no other site was searched. PBEsol relaxed the atoms to 0.005 eV/Å without strain, and to 0.01 at each strain of the series. r²SCAN and RPBE each moved the atoms again, without strain. Each method has its own lattice and elastic constants, and its cutoff's middle is 390 eV in PBEsol, 450 eV in r²SCAN and 390 eV in RPBE. Each relaxed cell was searched for lower electronic states of that symmetry. A strained one starts from the unstrained structure and magnetic order, so another form may come lower under strain. Dipoles come from the stress less the perfect supercell's, averaged over the defect's own symmetry.", "known_error": "On about 4×4×4 k-points the main method (PBEsol, or RPBE in Fe, Co and Ni) missed 63 measured volumes of solutes and vacancies in elemental metals by just over 25% of their mean size on average, with every clear sign right, which narrowly fails a mark that was set beforehand. It was worst in iron and for both vacancies that were checked, whose contractions came out about twice the measured ones. No compound was checked. The series' departures from straight lines depend on the k-mesh, and are unsure.", "definitions": "Strain and stress are positive in tension. The conventional cell's a lies along x and its b in the plane of x and y, and tensors are listed as xx, yy, zz, yz, xz and xy. The elastic dipole is minus the formation energy's slope in the strain, with the atoms' chemical potentials fixed. The relaxation volume is that energy's slope in the pressure, where 1 Å³ is 6.24 meV/GPa. It's the crystal's change of volume at a fixed number of sites. An atom's listed neighbours are only its nearest, and may leave out bonds that are over about a tenth longer. Under biaxial strain the crystal is a film on the named plane with a free face, and under uniaxial stress a bar along the named direction with free sides, both by linear elasticity. Slopes are for the printed orientation under each equivalent plane or direction. The series takes at each sign the one that lowers the energy most, as if the defect could turn.", "notes": [], "host_crystal": {"space_group": "Pm-3m", "a_b_c_Å": {"PBEsol": [4.071, 4.071, 4.071], "r²SCAN": [4.086, 4.086, 4.086], "RPBE": [4.138, 4.138, 4.138]}, "volume_per_atom_Å3": {"PBEsol": 16.87, "r²SCAN": 17.06, "RPBE": 17.71}, "bulk_modulus_GPa": {"PBEsol": 92, "r²SCAN": 94, "RPBE": 83}, "elastic_constants_in_PBEsol_GPa": {"C11": 192, "C12": 42, "C44": 78}}, "structure_in_PBEsol": {"point_group_within_0.04_Å": "4/mmm", "in_words": "One Ag has 8 Al at 2.85 Å and 4 Sc at 2.94 Å, and lies on a site of Al, which in the perfect crystal has 12 neighbours at a mean 2.88 Å.", "nearest_atoms_Å": ["Ag 0.00 0.00 0.00", "Al 2.00 -2.02 0.00", "Al 2.00 0.00 -2.02", "Al 2.00 0.00 2.02", "Al -2.00 -2.02 0.00", "Al -2.00 0.00 -2.02", "Al 2.00 2.02 0.00", "Al -2.00 0.00 2.02", "Al -2.00 2.02 0.00", "Sc 0.00 -2.08 -2.08", "Sc 0.00 -2.08 2.08", "Sc 0.00 2.08 -2.08", "Sc 0.00 2.08 2.08"]}, "Bader_charges_and_volumes_in_PBEsol": "Ag -1.33 e and 23.0 Å³; the perfect host's Al -0.36 e and 18.4 Å³; the perfect host's Sc +1.09 e and 12.2 Å³", "elastic_dipole_eV": {"PBEsol": [-0.2, 1.6, 1.6, 0.0, 0.0, 0.0], "r²SCAN": [0.4, 1.9, 1.9, 0.0, 0.0, 0.0], "RPBE": [0.5, 1.9, 1.9, 0.0, 0.0, 0.0]}, "relaxation_volume_Å3": {"PBEsol": 1.7, "r²SCAN": 2.3, "RPBE": 2.8}, "slopes_of_the_formation_energy": {"meV_per_%_of_biaxial_strain": {"(0 0 1), (0 1 0)": {"PBEsol": -7, "r²SCAN": -15, "RPBE": -16}, "(1 0 0)": {"PBEsol": -32, "r²SCAN": -36, "RPBE": -36}}, "meV_per_%_of_strain_under_uniaxial_stress": {"[1 0 0]": {"PBEsol": 8, "r²SCAN": 3, "RPBE": 2}, "[0 1 0], [0 0 1]": {"PBEsol": -13, "r²SCAN": -15, "RPBE": -15}}}, "agreement_of_the_methods": "Each of the defect's volumes and slopes has 3 methods. Of the 4 that aren't close to zero, they agree on every sign, and their range is a median 26% of the largest size.", "series_in_PBEsol": {"hydrostatic_pressure": {"volume_change_%": [-1.5, 0.0, 1.5], "pressure_GPa": [1.42, 0.0, -1.33], "defect": {"change_in_formation_energy_meV": [15, 0, -14], "mean_distance_from_Ag_to_its_8_nearest_Al_Å": [2.831, 2.845, 2.859]}}, "biaxial_strain_on_(0 0 1)_unless_another_is_named": {"strain_%": [-2.0, -1.0, 0.0, 1.0, 2.0], "stress_GPa": [-4.75, -2.26, 0.0, 2.05, 3.88], "volume_change_per_unit_strain": 1.56, "defect": {"plane": ["(0 0 1)", "(0 0 1)", null, "(1 0 0)", "(1 0 0)"], "change_in_formation_energy_meV": [13, 7, 0, -30, -57], "mean_distance_from_Ag_to_its_8_nearest_Al_Å": [2.809, 2.827, 2.845, 2.85, 2.856]}}, "uniaxial_stress_along_[1 0 0]_unless_another_is_named": {"strain_%": [-1.0, 0.0, 1.0], "stress_GPa": [-1.79, 0.0, 1.74], "volume_change_per_unit_strain": 0.64, "defect": {"direction": ["[1 0 0]", null, "[0 1 0]"], "change_in_formation_energy_meV": [-8, 0, -13], "mean_distance_from_Ag_to_its_8_nearest_Al_Å": [2.833, 2.845, 2.848]}}}, "run_times": ["PBEsol relaxation, in the DFT code (108 atoms): 28 s on 32 vCPUs (AMD EPYC).", "PBEsol relaxation and search for lower states of the perfect supercell, in the DFT code (108 atoms): 32 s on 32 vCPUs (AMD EPYC).", "PBEsol relaxation and search for lower states, in the DFT code (108 atoms): 106 s on 32 vCPUs (Intel Xeon).", "PBEsol relaxations and searches for lower states under strain of the perfect supercell, in the DFT code, 5 runs (108 atoms): 64 to 221 s each on 32 vCPUs (AMD EPYC).", "PBEsol relaxations and searches for lower states under strain, in the DFT code, 3 runs (108 atoms): 162 to 436 s each on 32 vCPUs (AMD EPYC, Intel Xeon).", "r²SCAN relaxation and search for lower states of the perfect supercell, in the DFT code (108 atoms): 53 s on 32 vCPUs (AMD EPYC).", "r²SCAN relaxation and search for lower states, in the DFT code (108 atoms): 242 s on 32 vCPUs (Intel Xeon).", "RPBE relaxation and search for lower states of the perfect supercell, in the DFT code (108 atoms): 46 s on 32 vCPUs (AMD EPYC).", "RPBE relaxation and search for lower states, in the DFT code (108 atoms): 173 s on 32 vCPUs (AMD EPYC)."]}